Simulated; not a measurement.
{"formula": "Zr6AlSn", "space_group": "P-6m2", "property": "relaxed structure and formation energy", "method": {"name": "r²SCAN", "program": "dft", "known_error": "On alloys and other crystals with few anions or none in our tests, it missed measured formation enthalpies by 0.05 eV per atom and volumes by 1.5% on average. Its competing phases and elements may have used any of our builds. Put on one zero, their energies agreed within 0.13 meV per atom in nine of ten, but about one magnetic run in fifty ended in another state."}, "notes": ["A learned potential took the relaxation's first steps, and DFT finished it. No distortion of lower symmetry was looked for, except any that an order of spins or orbitals brings, so the crystal may be unstable against one.", "The values with spin–orbit coupling rest on a further run, with no atom moved. All the others leave it out.", "The hull is built from a list of measured and predicted phases of these elements, in the same method. Most of those were relaxed by a learned potential and then loosely by DFT, which in a few left the potential's cell as it was.", "In our tests the cohesive energies of 22 transition metals missed by 0.4 eV per atom on average, and a compound carries its elements' errors in proportion.", "The states at the Fermi level are averaged over about 0.1 eV.", "A label such as Zr1 counts that element's sites, in the structure's order.", "The formation energy is relative to ω-Zr (lower in r²SCAN than its usual form), fcc Al and grey Sn.", "r²SCAN puts grey tin, the reference for Sn, about 0.1 eV per atom too far below white tin, the metal (against the real difference in Mehl et al., arXiv:2010.07168). So a metal's formation energy can be about 0.1 eV too high for each Sn atom, as our fit to measured intermetallics also finds, with a wide scatter. That changes its energy above the hull only where elemental Sn is a competing phase."], "caution": "Some of these results are doubtful; see the notes after them.", "values": {"formation_energy_eV_per_atom": -0.339, "energy_above_hull_meV_per_atom": 34, "cohesive_energy_eV_per_atom": 5.46, "band_gap_eV": 0.0, "states_at_fermi_level_per_eV_per_atom": 0.59, "unenhanced_sommerfeld_coefficient_mJ_per_K2_per_mol_of_atoms": 1.4, "density_g_per_cm3": 6.62, "volume_Å3_per_atom": 21.73, "magnetic_order": "none", "formation_energy_with_spin_orbit_eV_per_atom": -0.34, "band_gap_with_spin_orbit_eV": 0.0, "states_at_fermi_level_with_spin_orbit_per_eV_per_atom": 0.59, "dimensions_of_bonding": 3, "is_polar": false, "nearest_neighbours_Å": {"Zr–Zr": 3.05, "Zr–Al": 3.11, "Zr–Sn": 3.12}, "neighbours": {"Zr1": "8 Zr (2 at 3.08, 4 at 3.16 and 2 at 3.18 Å), 2 Sn at 3.12 Å and 2 Al at 3.13 Å [anticuboctahedron]", "Zr2": "8 Zr (2 at 3.05, 4 at 3.16 and 2 at 3.20 Å), 2 Al at 3.11 Å and 2 Sn at 3.13 Å [anticuboctahedron]", "Al": "12 Zr (6 at 3.11 and 6 at 3.13 Å) [anticuboctahedron]", "Sn": "12 Zr (6 at 3.12 and 6 at 3.13 Å) [anticuboctahedron]"}, "lowest_mixture_of_other_formulas": [{"formula": "Zr5AlSn2", "space_group": "I4/mcm", "share_of_atoms": 0.5, "formation_energy_eV_per_atom": -0.593, "structure_is_by_analogy": true}, {"formula": "Zr3Al", "space_group": "Pm-3m", "share_of_atoms": 0.25, "formation_energy_eV_per_atom": -0.309, "structure_is_from": "the Materials Project"}, {"formula": "Zr", "share_of_atoms": 0.25}], "energy_above_that_mixture_meV_per_atom": 34}, "structure": {"cell": {"a": 6.259, "c": 5.124}, "sites": [["Zr", "3j", 0.4972, 0.5028, 0], ["Zr", "3k", 0.8373, 0.1627, 0.5], ["Al", "1a", 0, 0, 0], ["Sn", "1d", "1/3", "2/3", 0.5]], "relaxed_in": "r²SCAN", "before_relaxation": {"source": "a calculated one from the Alexandria database", "space_group": "P-6m2", "cell": {"a": 6.251, "c": 5.155}, "sites": [["Zr", "3j", 0.4983, 0.5017, 0], ["Zr", "3k", 0.8362, 0.1638, 0.5], ["Al", "1a", 0, 0, 0], ["Sn", "1d", "1/3", "2/3", 0.5]]}}, "notes_on_the_results": {"notes": ["Another structure of this formula, one built by analogy with a form of Zr₆InAl, in space group P4/mmm, lies 9 meV per atom below the crystal. That structure has a formation energy of −0.348 eV per atom and 21.6 Å³ per atom, and is listed with 8 atoms in its primitive cell. On its own mesh of k-points, that structure's gap is zero in r²SCAN.", "The relaxed crystal is itself among the listed phases, one from Alexandria.", "No lower state came from starting with parallel spins."]}, "run_times": {"relaxation_and_ground_state": ["The learned potential PET-MAD, first guess at the structure, which DFT may not use (8 atoms): 14 s on 4 vCPUs (AMD EPYC).", "r²SCAN single point, 5 runs (8 atoms): from 9 s (252 k-points, light settings) to 20 s (640 k-points) on 4 vCPUs (AMD EPYC), summing to 75 s.", "r²SCAN relaxation (8 atoms, 252 k-points, 4 steps): 15 s on 4 vCPUs (AMD EPYC).", "r²SCAN single point with band energies (8 atoms, 392 k-points, bands at 136 k-points): 9 s on 16 vCPUs (AMD EPYC).", "r²SCAN single point with density of states (8 atoms, 150 k-points, 1,200-point k-mesh for the density of states): 18 s on 4 vCPUs (AMD EPYC).", "r²SCAN+SOC single point with density of states (8 atoms, 150 k-points, 1,200-point k-mesh for the density of states): 16 s on 16 vCPUs (AMD EPYC).", "Together these used 15 vCPU-minutes."]}}